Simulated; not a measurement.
{"formula": "RbNbO3", "space_group": "P4mm", "property": "point defect", "of": {"defect": "Mo on Nb's site"}, "method": {"name": "r²SCAN supercell at one k-point, searched from several starting structures in PBEsol, relaxed in VASP, given its energies by single points in our DFT code, corrected for its size, and set against HSE06's band edges", "program": "VASP 6.6.1 for the supercells' structures, with our DFT code for their energies, our DFT code for the band edges and the permittivity, and pydefect 0.10.1 for the correction", "known_error": "Twenty donors' levels were 0.15 eV from measured ones on average, but the seven deeper than 0.1 eV were 0.4 off and the worst 1.4; formation energies were 0.5 eV off for Schottky and Frenkel pairs, nearly all in halides, and a like calculation of neutral oxygen vacancies was 0.8 eV off. All those tests but the oxygen vacancies' had VASP's energies for the supercells, and not our DFT code's. The cells weren't relaxed again in our DFT code, which would usually change the energies only slightly."}, "notes": ["Charges from +1 to −1 were calculated, in a supercell of 50 atoms whose images lie 10.2 Å apart. There, at one mean-value k-point, away from Γ, VASP relaxed ten defect structures with PBEsol, and then, with r²SCAN, the best at each charge that the defect held. A relaxation stops, often at its first step in the second functional, once it is predicted to gain under 4 meV more in the first or 8 meV in the second, and that gain is counted. One that runs out of steps may have up to 50 meV left. The size correction (after Kumagai and Oba) uses a static permittivity of 6 to 42 by axis.", "Only the nearest neighbours are listed, so longer bonds may be left out. In such a compound of Nb, HSE06's gap may be too wide as well as too narrow, and the levels' depths err with it. The edges' error also passes into the formation energies of charged states, and of those with a shallow or localised carrier.", "The remaining notes are on the crystal's structure and ground state.", "The measured crystal that matches it was made under high pressure, and may be only metastable at normal pressure.", "A real form can lie above another if it is made at high pressure or temperature. DFT can also misrank two forms, as r²SCAN puts rutile above anatase, and hcp Co above bcc.", "The gap in r²SCAN is typically 20 to 30% too narrow, by our tests."], "caution": "Some of these results are doubtful; see the notes after them.", "values": {"host_band_gap_eV": 3.06, "stable_charges": [1, 0], "further_charges_may_be_stable": true, "transition_levels": [{"charges": "+1/0", "above_valence_band_eV": null, "below_conduction_band_eV": null}], "formation_energy_with_fermi_level_at_valence_band_top_eV": {"+1": -1.8, "0": null}, "formation_energy_with_fermi_level_in_mid_gap_eV": -0.27, "growth_for_these_energies": {"favours_the_defect": "most", "chemical_potentials_from_elements_at_0_K_eV": {"Mo": 0.0, "Nb": -2.41}, "in_equilibrium_with": ["elemental Mo", "solid Rb₂MoO₄ from the Materials Project", "solid RbNb₃O₈ (structure by analogy)"]}, "unpaired_electrons": {"+1": 0, "0": 1}}, "structure": {"cell": {"a": 3.837, "c": 5.506}, "sites": [["Rb", "1a", 0, 0, 0], ["Nb", "1b", 0.5, 0.5, 0.5083], ["O", "1b", 0.5, 0.5, 0.1854], ["O", "2c", 0.5, 0, 0.5974]], "relaxed_in": "r²SCAN", "starting_structure": "a measured one from the Crystallography Open Database"}, "ground_state": {"method": "r²SCAN", "program": "our DFT code", "energy_above_hull_meV_per_atom": 19, "magnetic_order": "none"}, "notes_on_the_results": {"notes": ["Aligned by the mean electrostatic potential, HSE06's valence-band top lies 0.70 eV below r²SCAN's, and its conduction-band bottom 0.30 eV above r²SCAN's, whose gap is 2.07 eV with the supercell's settings. Unless it is said below, a deep level stays put while those edges move, so its depth changes by that edge's shift.", "The formation energies and levels are from single points in our DFT code with r²SCAN, at the same k-point, on the structures that VASP relaxed: the perfect cell's and the defect's at charges of +1, 0 and −1, and also as the trapped electron distorts it. The elements' energies are our DFT code's too, as the chemical potentials are. The structures, the spins, the orbitals that decide which states count and the relaxation that follows a capture are VASP's. So are r²SCAN's own gap and band edges above.", "It isn't known whether the defect can turn negative.", "At a charge of +1, it has 5 O at 1.72 to 1.89 Å, where Nb had 5 O at 1.78 to 1.98 Å. At a charge of 0 the defect has the localised electron. 48% of its orbital is on one Mo. The Mo's 5 bonds to O, of 1.72 to 1.89 Å, change by between −0.01 and +0.04 Å.", "The following capture's numbers are only for information, and aren't settled, since the energy of one of its two charges isn't. At a charge of 0 the defect can capture a hole from the valence-band top, which frees 2.16 eV. The atoms then move, by 1.1 amu^½ Å in mass-weighted distance, and give 0.68 eV to phonons, so the emission peaks at 1.47 eV. Of that relaxation, 0.42 eV is the correction for the cell's size, mostly for the ions' polarisation beyond it. The motion and its forces are only those within the cell. By the forces that set off that motion, the phonons' mean energy is 87 meV, and so the Huang–Rhys factor is 7.8. That makes the band 0.58 eV wide at half its height in the cold, and 0.60 eV at 300 K. The two states' parabolas cross 0.79 eV up, which is the classical barrier to capture without light. Any error in HSE06's gap passes into these energies.", "Where Mo has a partly filled d or f shell, its levels are less sure, since r²SCAN misplaces such a shell. At a charge of −1 the extra electrons spread widely from each of the search's usual starting structures that settled in PBEsol, whose conduction band lies too low. So four distorted starting structures were relaxed again at a k-point where that band lies 1.02 eV higher. None gave a settled structure with those electrons localised in the gap. A DX centre isn't ruled out.", "These further numbers aren't settled. A state at a charge of −1 isn't counted, since this method can't put a further, loosely held electron on the same footing as the trapped first one. If it is counted, then by r²SCAN's own states, at +1, 0 and −1, without the trapped one, (0/−1) lies 0.13 eV below the conduction-band bottom. A carrier in a wide orbital is counted from its band edge there, and moves with it from r²SCAN to HSE06. The energy of so spread an electron depends on the cell. At its one k-point, the perfect crystal's lowest empty level lies 0.00 eV above the conduction-band bottom.", "At a charge of 0 the electron is loosely trapped. In our tests such ones came out up to 1.1 eV deeper than in HSE06, so that charge's energy and levels aren't settled.", "These numbers aren't settled, and are only for information. With the Fermi level at the valence-band top, the formation energy came out at 0.35 eV at a charge of 0. A localised carrier's energy is from an orbital of the distorted cell without it, and moves with its band edge from r²SCAN to HSE06. Counted from the valence-band top, the runs put the level (+1/0) at 2.15 eV.", "O₂ is taken as no richer than at 1000 K and 1 bar, and all else is at 0 K. With the Fermi level less than 1.80 eV above the valence-band top its energy is below zero, so it would form until it had pushed the Fermi level back.", "The remaining notes are on the crystal's structure and ground state.", "The crystal's relaxation moved far from the starting structure.", "Its volume ends 17% larger and its cell's c ends 28% longer than in the measured structure from which it began, which is beyond the usual error.", "The crystal lies 19 meV per atom above another structure of this formula, a measured one (COD 1530739) in space group P-1."]}, "run_times": {"this_property": ["Our DFT code, r²SCAN single point (5 atoms, 100 k-points): 6 s on 4 vCPUs (Intel Xeon).", "Our DFT code, HSE06 single point with band energies (5 atoms, 108 k-points, bands at 2 k-points): 11 s on 16 vCPUs (AMD EPYC).", "Our DFT code, r²SCAN single point with band energies (5 atoms, 216 k-points, bands at 4 k-points): 11 s on 4 vCPUs (Intel Xeon).", "Our DFT code, r²SCAN DFPT Γ-point phonons, permittivity and Born charges with their ground state (5 atoms, 100 k-points, further k-points of its own for the field's response): 63 s on 4 vCPUs (Intel Xeon).", "pydefect, finite-size charge corrections, 15 runs: 1 to 4 s each on 4 vCPUs, summing to 32 s.", "Our DFT code, r²SCAN single point, 5 runs (50 atoms, 1 k-point): from 14 s to 52 s (charged cell) on 4 vCPUs (Intel Xeon), summing to 2.9 min.", "Our DFT code, r²SCAN single point with band energies (5 atoms, 216 k-points, bands at 20 k-points): 18 s on 4 vCPUs (Intel Xeon).", "Its runs, timed or not, include those on the perfect crystal, and any on an element, but not those behind its hull of competing phases."]}}